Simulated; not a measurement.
{"formula": "SrTiO3", "space_group": "P4mm", "property": "infrared spectrum", "method": {"name": "r²SCAN, from the harmonic vibrations at Γ and the Born charges", "program": "dft", "known_error": "In our tests of r²SCAN on 200 measured infrared and Raman lines of 41 crystals, half of the frequencies were within 1.6% and nine in ten within 7%, soft ones worst, but no intensity was compared with a measurement."}, "notes": ["By symmetry, the optical modes are B1, seen in Raman spectra alone; and 3A1 + 4E, seen in both Raman and infrared spectra.", "Only a few kinds of bond are examined in naming a mode's motion, so it may also stretch others.", "The lines are at their harmonic, transverse frequencies, and a negative one is imaginary. Stability away from Γ wasn't calculated. Intensities are areas, averaged over directions and for a mole of the formula as it's written. A relative one has the largest as 100, and is null where symmetry forbids the line. Brackets give the direction of the field that is absorbed. Only the main shares of the kinetic energy are given.", "The remaining notes are on the crystal's structure and ground state.", "The gap in r²SCAN is typically 20 to 30% too narrow, by our tests."], "caution": "Some of these results are doubtful; see the notes after them.", "structure": {"cell": {"a": 3.904, "c": 3.922}, "sites": [["Sr", "1a", 0, 0, 0], ["Ti", "1b", 0.5, 0.5, 0.4965], ["O", "1b", 0.5, 0.5, 0.0161], ["O", "2c", 0.5, 0, 0.516]], "relaxed_in": "r²SCAN", "starting_structure": "a calculated one from the Open Quantum Materials Database"}, "values": {"infrared_active_lines": 7, "strongest_line_cm-1": null, "its_intensity_km_per_mol": null, "total_intensity_km_per_mol": 10193, "highest_polar_longitudinal_frequency_cm-1": 781, "lines": [{"frequency_cm-1": -51, "symmetry": "E (⊥ c)", "relative_intensity": 100, "raman_active": true, "kinetic_energy": "O 69%, Ti 25%", "motion": "stretches Ti–O"}, {"frequency_cm-1": 124, "symmetry": "A1 (∥ c)", "relative_intensity": 23, "raman_active": true, "kinetic_energy": "O 64%, Sr 36%"}, {"frequency_cm-1": 163, "symmetry": "E (⊥ c)", "relative_intensity": 2, "raman_active": true, "kinetic_energy": "Ti 48%, Sr 46%"}, {"frequency_cm-1": 199, "symmetry": "A1 (∥ c)", "relative_intensity": 21, "raman_active": true, "kinetic_energy": "Ti 74%, Sr 17%", "motion": "stretches Ti–O"}, {"frequency_cm-1": 253, "symmetry": "B1", "relative_intensity": null, "raman_active": true, "kinetic_energy": "O 100%"}, {"frequency_cm-1": 253, "symmetry": "E (⊥ c)", "relative_intensity": 0, "raman_active": true, "kinetic_energy": "O 100%"}, {"frequency_cm-1": 536, "symmetry": "E (⊥ c)", "relative_intensity": 17, "raman_active": true, "kinetic_energy": "O 100%", "motion": "stretches Ti–O"}, {"frequency_cm-1": 549, "symmetry": "A1 (∥ c)", "relative_intensity": 10, "raman_active": true, "kinetic_energy": "O 100%", "motion": "stretches Ti–O"}]}, "measured": ["The measured highest infrared-active phonon that isn't an LO mode is 546 cm⁻¹, at room temperature, by infrared reflectivity, on a bulk crystal, for the crystal whose published structure has space group Pm-3m (Xu et al., Nature Communications, 2024).", "A measured frequency includes anharmonicity, which a harmonic one leaves out, and a mode that the measurement doesn't see can lie higher."], "ground_state": {"method": "r²SCAN", "program": "dft", "energy_above_hull_meV_per_atom": 0, "magnetic_order": "none"}, "notes_on_the_results": {"notes": ["The mode at 51i cm⁻¹ would give the strongest line if its frequency were real.", "The Born charges, as means over directions and each element's atoms, are 2.52 for Sr, 6.94 for Ti and −3.15 for O. A line's dipole needn't follow from the mean Born charges, since their principal values run from −5.64 to −1.93 for O."]}, "run_times": {"this_property": ["r²SCAN DFPT Γ-point phonons, permittivity and Born charges with their ground state (5 atoms, 250 k-points, further k-points of its own for the field's response): 21 s on 4 vCPUs (AMD EPYC)."]}}